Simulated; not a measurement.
{"formula": "Ge2TeSe", "space_group": "Pmc2_1", "property": "surface energy and band edges", "of": {"face": "(1 0 0)", "terminations": ["GeSe, with GeTe at 2.04 Å beneath it as cut", "GeTe, with GeSe at 2.04 Å beneath it as cut"]}, "method": {"name": "r²SCAN+rVV10 on a slab, with HSE06 for the band edges that are marked so", "program": "dft", "known_error": "In our tests on ten faces, ionisation energies were on average 0.4 eV off in HSE06 and 0.8 in r²SCAN, and up to 1.1 and 1.7 too low (MgO), and seven faces' affinities 0.3 and 0.4 eV off on average, and up to 0.9 and 1.2; the surface energy is untested."}, "notes": ["The cut breaks 8.0 Ge–Te (2.89 to 3.01 Å) and 4.0 Ge–Se (2.66 Å) bonds per nm², besides 4.0 Ge–Se (3.24 Å) contacts, for the two new faces together.", "The slab's two sides differ, so its energy and stress are their means, and any pair of numbers is in the order of the terminations.", "The slab is bare and stoichiometric. A learned potential (PET-OMat) chose its cut and starting positions, from which r²SCAN+rVV10 relaxed it, with its middle held. A reconstruction may have been missed.", "The values leave out spin–orbit coupling."], "caution": "Some of these results are doubtful; see the notes after them.", "structure": {"cell": {"a": 4.072, "b": 4.213, "c": 11.829}, "sites": [["Ge", "2a", 0, 0.0604, 0], ["Ge", "2b", 0.5, 0.4622, 0.2355], ["Te", "2a", 0, 0.0589, 0.7636], ["Se", "2b", 0.5, 0.4644, 0.0196]], "relaxed_in": "r²SCAN+rVV10", "starting_structure": "a calculated one from the Alexandria database", "slab": {"atoms": 40, "thickness_A": 20.4, "surface_cell": {"a": 4.21, "b": 11.83, "gamma": 90.0}}}, "values": {"mean_surface_energy_J_per_m2": 0.4, "ionisation_energy_eV": [4.76, 4.65], "electron_affinity_eV": [4.44, 4.33], "ionisation_energy_hse06_eV": [4.75, 4.64], "electron_affinity_hse06_eV": [4.28, 4.17], "mean_tensile_surface_stress_averaged_over_directions_N_per_m": 0.5, "outer_atoms_move_out_from_slab_middle_A": [{"Ge": -0.08, "Se": -0.25}, {"Ge": -0.36, "Te": 0.06}]}, "ground_state": {"method": "r²SCAN+rVV10", "program": "dft", "energy_above_hull_meV_per_atom": 66, "magnetic_order": "none"}, "notes_on_the_results": {"notes": ["The surface stress isn't converged with thickness: a thinner slab gives 0.8 N/m.", "Another cut of this face gives 0.44 J/m².", "The remaining notes are on the crystal's structure and ground state.", "In r²SCAN+rVV10, a gap as narrow as this crystal's is often half the real one, or less."]}, "run_times": {"this_property": ["The learned potential PET-OMat, first guess at the structure, which DFT may not use (8 atoms): 8 s on 4 vCPUs (AMD EPYC).", "The learned potential PET-OMat, screening and relaxations of candidate slabs, 5 runs (at most 128 atoms): from 23 s (1 face) to 3.5 min (13 faces) on 16 vCPUs (AMD EPYC), summing to 6.6 min.", "r²SCAN+rVV10 relaxation in a fixed cell, 8 runs (cell with vacuum): from 30 s (24 atoms, 12 k-points, 6 steps) to 1.8 min (40 atoms, 12 k-points, 9 steps) on 16 vCPUs (AMD EPYC), summing to 7.3 min.", "r²SCAN+rVV10 single point, 20 runs: from 11 s (16 atoms, 49 k-points, cell with vacuum) to 3.4 min (80 atoms, 35 k-points, cell with vacuum) on 16 vCPUs (AMD EPYC), summing to 14 min.", "r²SCAN+rVV10 single point, 8 runs: from 13 s (8 atoms, 147 k-points) to 39 s (24 atoms, 8 k-points, cell with vacuum) on 4 vCPUs (AMD EPYC), summing to 3.0 min.", "r²SCAN+rVV10 single point with band energies, 4 runs (cell with vacuum): from 74 s (40 atoms, 21 k-points, bands at 21 k-points) to 91 s (48 atoms, 15 k-points, bands at 18 k-points) on 16 vCPUs (AMD EPYC), summing to 5.6 min.", "r²SCAN+rVV10 single point with band energies (8 atoms, 96 k-points, bands at 1 k-point): 10 s on 4 vCPUs (AMD EPYC).", "HSE06 single point with band energies (8 atoms, 96 k-points, bands at 9 k-points): 48 s on 16 vCPUs (AMD EPYC).", "HSE06 single point, 4 runs (cell with vacuum): from 58 s (24 atoms, 8 k-points) to 2.0 min (32 atoms, 6 k-points) on 16 vCPUs (AMD EPYC), summing to 6.1 min.", "Together these used 11 vCPU-hours.", "These runs were for 7 cuts of its faces together."]}}